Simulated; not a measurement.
{"formula": "Cu2MgGeSe4", "space_group": "I-42m", "property": "Raman spectrum", "method": {"name": "harmonic modes at Γ, from force constants, Born charges and Raman tensors by perturbation theory in r²SCAN, with Placzek's formula for a powder's areas at 532 nm and 300 K, off resonance", "program": "The DFT code, with our own scripts for the modes, their symmetries and their areas", "known_error": "In our tests on 40 insulators, half of 110 measured Raman lines were met within 1.4%, and nine in ten within 7%."}, "notes": ["Strongest means of largest area. Widths aren't calculated, and a narrow line may stand taller.", "Only a few kinds of bond are examined in naming a mode's motion, so it may also stretch others.", "The remaining notes are on the crystal's structure and ground state.", "r²SCAN puts Cu's and Ag's filled d levels too high, so such a compound's gap is typically 0.6 to 1.1 eV too narrow, and can close."], "caution": "Some of these results are doubtful; see the notes after them.", "structure": {"cell": {"a": 5.72, "c": 11.06}, "sites": [["Cu", "4d", 0, 0.5, 0.25], ["Mg", "2a", 0, 0, 0], ["Ge", "2b", 0, 0, 0.5], ["Se", "8i", 0.2357, 0.2357, 0.3678]], "relaxed_in": "r²SCAN", "starting_structure": "a calculated one, made by putting other elements into a structure from the Materials Project or the Crystallography Open Database and relaxing it with the learned potential PET-OMat"}, "values": {"lines_allowed_by_symmetry": 14, "strongest_line_cm-1": null, "strongest_line_percent_of_area": null, "strongest_line_efficiency_1e-9_per_cm_per_sr": null, "total_efficiency_1e-9_per_cm_per_sr": null, "lines": [{"frequency_cm-1": 60, "symmetry": "E", "area_percent_of_strongest": null, "kinetic_energy_and_motion": "Se 51%, Cu 32%"}, {"frequency_cm-1": 68, "symmetry": "B1", "area_percent_of_strongest": null, "kinetic_energy_and_motion": "Cu 76%, Se 24%"}, {"frequency_cm-1": 92, "symmetry": "E", "area_percent_of_strongest": null, "kinetic_energy_and_motion": "Cu 49%, Se 37%"}, {"frequency_cm-1": 105, "symmetry": "B2", "area_percent_of_strongest": null, "kinetic_energy_and_motion": "Se 55%, Mg 22%, Ge 22%"}, {"frequency_cm-1": 146, "symmetry": "B2", "area_percent_of_strongest": null, "kinetic_energy_and_motion": "Cu 76%, Se 20%; stretches Cu–Se"}, {"frequency_cm-1": 166, "symmetry": "E", "area_percent_of_strongest": null, "kinetic_energy_and_motion": "Cu 53%, Se 37%; stretches Cu–Se"}, {"frequency_cm-1": 172, "symmetry": "A1", "area_percent_of_strongest": null, "kinetic_energy_and_motion": "Se 100%"}, {"frequency_cm-1": 187, "symmetry": "E", "area_percent_of_strongest": null, "kinetic_energy_and_motion": "Se 56%, Cu 43%; stretches Cu–Se"}, {"frequency_cm-1": 191, "symmetry": "A1", "area_percent_of_strongest": null, "kinetic_energy_and_motion": "Se 100%"}, {"frequency_cm-1": 204, "symmetry": "B1", "area_percent_of_strongest": null, "kinetic_energy_and_motion": "Se 76%, Cu 24%; stretches Cu–Se"}, {"frequency_cm-1": 251, "symmetry": "E", "area_percent_of_strongest": null, "kinetic_energy_and_motion": "Ge 56%, Se 44%; stretches Ge–Se"}, {"frequency_cm-1": 257, "symmetry": "B2", "area_percent_of_strongest": null, "kinetic_energy_and_motion": "Se 47%, Ge 45%; stretches Ge–Se"}, {"frequency_cm-1": 267, "symmetry": "E", "area_percent_of_strongest": null, "kinetic_energy_and_motion": "Mg 81%, Se 17%"}, {"frequency_cm-1": 290, "symmetry": "B2", "area_percent_of_strongest": null, "kinetic_energy_and_motion": "Mg 64%, Se 20%, Ge 16%"}], "optical_modes_by_where_symmetry_allows_them": {"Raman": "2A1 + 2B1", "Raman and infrared": "4B2 + 6E", "neither Raman nor infrared": "A2"}, "mean_electronic_permittivity": 9.51}, "ground_state": {"method": "r²SCAN", "program": "dft", "energy_above_hull_meV_per_atom": 18, "magnetic_order": "none"}, "notes_on_the_results": {"notes": ["In r²SCAN the least direct gap is only 0.46 eV, under our limit of 0.7 eV, below which a response of third order depends strongly on the gap, and may not be converged. So the lines' areas are unsettled, and nothing that rests on them counts as a value.", "By the unsettled areas, the line of largest area, at 191 cm⁻¹ and of symmetry A1, has an efficiency of 78004 × 10⁻⁹ per cm and steradian, and 74% of the area of all the transverse lines. Together, they have 105179 × 10⁻⁹ per cm and steradian.", "In the vibration at 191 cm⁻¹, with the largest move of an atom taken as 0.1 Å, the first-order changes of length include +0.10 Å for Ge–Se (2.40 Å long), −0.04 Å for Cu–Se (2.41 Å long) and −0.02 Å for Mg–Se (2.59 Å long).", "With a least direct gap of only 0.46 eV in r²SCAN, the Raman strengths are rough, and in our test a gap of 1.2 eV gave ZnO the wrong strongest line. They grow fast as a gap narrows, so any error in the gap shows in them, and a laser of 2.33 eV that is near the real gap, or above it, gives other strengths, by resonance.", "Polar modes are given at their transverse frequencies, with only the Raman area that is scattered within about 15 cm⁻¹ of those. Their longitudinal and oblique waves scatter at other frequencies, up to 303 cm⁻¹, and are left out of the lines, the total and the shares.", "A separate calculation of its harmonic spectrum, by frozen waves, found no imaginary mode at its own wavevectors."]}, "run_times": {"this_property": ["r²SCAN DFPT Γ-point phonons, permittivity and Born charges with their ground state (8 atoms, 200 k-points, further k-points of its own for the field's response): 68 s on 16 vCPUs (AMD EPYC).", "r²SCAN DFPT Raman tensors and χ⁽²⁾ with their ground state (8 atoms, 4×4×4 k-mesh, 7×7×7 k-mesh for the density and further k-points of its own for the field's response): 3.2 min on 16 vCPUs (AMD EPYC).", "Together these used 69 vCPU-minutes."]}}